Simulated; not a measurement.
{"formula": "KLuBeSe3", "space_group": "Cmcm", "property": "Bader charges", "method": {"name": "r²SCAN+rVV10, with Bader's analysis of the density", "program": "our DFT code", "known_error": "In our tests on over 100 crystals, our DFT code's and VASP's mean charges of an element differed by 0.01 e in the median, and by about 0.3 e at most, in perchlorates, where our DFT code's match a calculation with all the electrons."}, "notes": ["A Bader charge is not an oxidation state: in a salt it's usually smaller, and in an alloy it also counts how the atoms share the space.", "Our own script averages the atoms' charges, and gives any maximum of the density on a bond between two like atoms of a non-metal or metalloid to those atoms.", "The remaining notes are on the crystal's structure and ground state.", "The gap in r²SCAN+rVV10 is typically 20 to 30% too narrow, by our tests."], "structure": {"cell": {"a": 3.933, "b": 14.36, "c": 10.554}, "sites": [["K", "4c", 0, 0.2582, 0.25], ["Lu", "4a", 0, 0, 0], ["Be", "4c", 0, 0.5403, 0.25], ["Se", "4c", 0, 0.9423, 0.25], ["Se", "8f", 0, 0.375, 0.5736]], "relaxed_in": "r²SCAN+rVV10", "starting_structure": "a calculated one from the Open Quantum Materials Database"}, "values": {"mean_charges_e": {"K": 0.82, "Lu": 1.91, "Be": 1.62, "Se": -1.45}, "mean_basin_volumes_Å3": {"K": 21.2, "Lu": 14.0, "Be": 2.6, "Se": 37.1}}, "ground_state": {"method": "r²SCAN+rVV10", "program": "our DFT code", "energy_above_hull_meV_per_atom": 39, "magnetic_order": "none"}, "run_times": {"this_property": ["Our DFT code, r²SCAN+rVV10 single point with Bader charges (12 atoms, 144 k-points): 51 s on 4 vCPUs (Intel Xeon)."]}}